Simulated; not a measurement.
{"formula": "Ag2Au2Bi", "space_group": "C2/m", "property": "plasma frequency and Fermi velocity", "method": {"name": "r²SCAN", "program": "The DFT code and BoltzTraP2 26.3.1", "known_error": "In our tests on 28 metals, its plasma frequencies missed the measured ones by 13% in the median and were mostly too high, most of all in the magnets Fe and FeSn, at 1.7 and 2.6 times the measured."}, "notes": ["BoltzTraP2 interpolated the bands from 1566 irreducible k-points. The sums over the Fermi surface are at 300 K, without spin–orbit coupling. The plasma frequency is Drude's, unscreened. All electrons are taken to have one mean free path λ, which isn't calculated. Correlations that make electrons heavier are left out."], "structure": {"cell": {"a": 9.596, "b": 4.247, "c": 6.74, "beta": 133.8}, "sites": [["Ag", "4i", 0.1918, 0, 0.5983], ["Au", "4i", 0.4081, 0, 0.2172], ["Bi", "2a", 0, 0, 0]], "relaxed_in": "r²SCAN", "starting_structure": "a calculated one from the Alexandria database"}, "values": {"plasma_frequency_eV": 5.37, "rms_fermi_velocity_1e5_m_per_s": 9.55, "resistivity_times_mean_free_path_1e-16_ohm_m2": 17.4, "lowest_plasma_frequency_eV": 4.74, "highest_plasma_frequency_eV": 6.04, "resistivity_times_mean_free_path_along_best_axis_1e-16_ohm_m2": 14.5, "resistivity_times_mean_free_path_along_worst_axis_1e-16_ohm_m2": 21.8}, "ground_state": {"method": "r²SCAN", "program": "dft", "energy_above_hull_meV_per_atom": 105, "magnetic_order": "none"}, "notes_on_the_results": {"notes": ["The plasma frequency is 6.04 eV at 18° from a, 5.25 along b and 4.74 at 18° from the normal to the ab plane, with a root mean square of 5.37. On their own k-mesh, these sums have 0.24 states per eV and atom at the Fermi level.", "The resistivity times λ is 14.5 × 10⁻¹⁶ Ω m² at 16° from a, 17.4 along b and 21.8 at 16° from the normal to the ab plane, with a harmonic mean of 17.4."]}, "run_times": {"this_property": ["r²SCAN single point with band energies (5 atoms, 486 k-points, bands at 216 k-points): 31 s on 4 vCPUs (Intel Xeon).", "r²SCAN single point with band energies, 5 runs (5 atoms, 486 k-points): from 11 s (bands at 621 k-points) to 20 s (bands at 320 k-points) on 16 vCPUs (Intel Xeon), summing to 80 s.", "BoltzTraP2, band interpolation and Boltzmann transport, 3 runs (5 atoms, 4 bands): from 15 s (216 irreducible k-points) to 19 s (621 irreducible k-points) on 4 vCPUs (Intel Xeon), summing to 51 s.", "Together these used 27 vCPU-minutes."]}}